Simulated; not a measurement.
{"material": "amorphous Sn₇₇Zn₂₃ oxide", "family": "amorphous oxide semiconductors", "design": {"base": "Sn", "second": "Zn", "second_percent": 23, "third": null, "third_percent": 0, "fourth": null, "fourth_percent": 0}, "nominal_atomic_percent": {"O": 63.9, "Sn": 27.8, "Zn": 8.3}, "method": "One cell of this glass, which learned potentials quenched from the melt and DFT then relaxed. One cell's values scatter about the glass's. Springs kept the hot anions from pairing. So fast a quench leaves more disorder than a real glass has, and the composition may really crystallise or unmix. VASP then calculated the cells in r²SCAN+rVV10 at one k-point, without spin. A cell counts as relaxed if no force is over 0.15 eV/Å. A learned potential proposes how the ions follow a strain or a field, and directions in which it slides are pinned. That can leave one cell's modulus a fifth too high. The moduli are Voigt's averages, an upper bound. Neighbours are counted within 1.32 times the cation's usual distance to its three nearest anions, and their means are over the cations. The mean bond length averages each kind of bond's median. The formation energy is from the elements' crystals and molecules, whose runs had their own cutoff and k-meshes, with no correction. The electrons' responses are plain r²SCAN's. ε∞ is from our DFT code, by perturbation theory on a 3×3×3 mesh, with the cells as VASP had relaxed them. The ions' part of κ is VASP's, with Born charges from a finite field at one k-point. The spectrum is VASP's, of independent electrons on a 3×3×3 mesh, with the empty bands raised by HSE06's shift. Tauc's line is fitted where α is 30,000 to 200,000 per cm, and no gap is given where it ends well below the cells' lowest transitions. The index is at 633 nm, from our DFT code's ε∞, with that spectrum's dispersion.", "check_against_measurements": {"summary": "Against measurements on dense films and bulk glasses of oxides and oxynitrides, this method's mean error, and its root-mean-square error in a change, were: density 1% low and 5% (45 cases); Young's modulus 18% low and 21% (29 cases); index 1% high and 3% (34 cases); dielectric constant κ 3% low and 37% (76 cases); Tauc gap 13% low and 23% (31 cases, and 1 with no value). Over amorphous materials of all sorts, they were 1% high and 2% for 50 bond lengths, and 1% high and 13% for 53 coordination numbers. No formation energy or thermal conductivity was compared. Those cases had ε∞ from VASP's finite field at one k-point, so the index and κ with our DFT code's ε∞ haven't been compared with measurements.", "properties": {"density": {"bar": "met", "least_change_taken_as_resolved": "12%"}, "Young's modulus": {"bar": "missed, with an error in a change of 21% (23% among films), against a bar of 11% and 64% for predicting no change", "least_change_taken_as_resolved": "26%"}, "refractive index": {"bar": "missed, with an error in a change of 4.1% among films, against a bar of 3.5% and 19% for predicting no change", "least_change_taken_as_resolved": "7%"}, "dielectric constant κ": {"bar": "missed, with an error in a change of 37% (45% among films), against a bar of 15% and 90% for predicting no change", "least_change_taken_as_resolved": "57%"}, "mean bond length": {"bar": "missed, with an error in a change of 2.7% among films, against a bar of 2% and 22% for predicting no change", "least_change_taken_as_resolved": "4%"}, "mean coordination number": {"bar": "missed, with an error in a change of 13% (15% among films), against a bar of 10% and 69% for predicting no change", "least_change_taken_as_resolved": "17%"}}}, "atoms_in_the_cell": {"O": 65, "Sn": 28, "Zn": 9}, "density_g_per_cm3": 6.571, "youngs_modulus_gpa": 116.612, "mean_coordination": 5.676, "mean_bond_length_angstrom": 2.063, "formation_energy_ev_per_atom": -1.713, "static_dielectric_constant": 16.511, "refractive_index": 2.168, "bulk_modulus_gpa": 114.969, "shear_modulus_gpa": 43.808, "electronic_dielectric_constant": 4.443, "hse06_gap_between_levels_at_gamma_ev": 2.232, "failures": [], "structure_from_the_learned_potential": {"cubic_cell_side_angstrom": 10.775, "positions_angstrom": {"O": [[7.77, 2.058, 5.745], [4.246, 2.557, 4.227], [8.478, 3.767, 2.613], [5.449, 8.153, 1.913], [9.232, 3.779, 8.096], [2.712, 9.738, 5.945], [3.504, 5.062, 5.402], [1.753, 4.002, 3.545], [3.362, 7.528, 7.954], [5.084, 0.914, 9.691], [1.789, 1.059, 3.913], [7.365, 5.179, 9.562], [0.305, 5.249, 1.44], [10.546, 2.651, 1.443], [9.691, 7.66, 2.601], [4.221, 0.855, 1.37], [6.814, 8.552, 9.225], [3.118, 1.999, 6.673], [5.318, 3.776, 10.543], [0.815, 9.386, 3.894], [7.756, 2.66, 0.293], [9.335, 9.569, 8.858], [3.847, 9.111, 10.633], [10.173, 2.658, 4.376], [9.277, 10.438, 5.441], [8.16, 8.641, 0.608], [7.081, 9.641, 6.481], [1.449, 0.527, 0.553], [1.707, 7.223, 5.244], [5.43, 0.635, 5.768], [1.183, 4.083, 9.331], [6.818, 0.302, 0.986], [0.744, 4.014, 6.628], [4.765, 9.916, 7.834], [4.069, 5.636, 2.431], [4.749, 6.589, 10.088], [0.363, 9.004, 0.507], [9.317, 0.443, 0.14], [9.871, 6.613, 10.073], [7.007, 9.574, 3.457], [2.117, 6.73, 0.056], [5.712, 3.031, 7.575], [2.431, 7.973, 2.344], [8.506, 4.551, 5.393], [4.47, 7.727, 5.063], [7.306, 1.475, 3.287], [5.942, 4.577, 5.048], [4.118, 10.163, 3.789], [6.959, 6.599, 3.962], [3.707, 4.798, 8.122], [1.712, 9.935, 8.785], [0.023, 1.741, 9.29], [0.099, 1.441, 6.629], [0.002, 8.713, 6.433], [9.866, 0.328, 2.84], [5.753, 3.381, 2.26], [5.967, 6.204, 7.29], [8.561, 6.923, 7.689], [7.546, 0.872, 8.697], [7.475, 6.283, 1.181], [8.713, 7.736, 5.28], [2.836, 3.321, 0.973], [0.989, 6.615, 7.95], [10.63, 5.67, 4.336], [2.601, 1.879, 9.418]], "Sn": [[2.83, 8.651, 4.165], [1.725, 8.535, 7.315], [0.168, 7.101, 0.936], [1.583, 5.13, 5.203], [3.43, 0.879, 4.989], [5.746, 1.016, 7.784], [0.032, 0.666, 4.639], [5.701, 2.011, 0.59], [10.505, 4.108, 2.917], [7.501, 6.157, 5.918], [7.922, 7.0, 10.09], [3.629, 3.679, 2.695], [1.235, 2.666, 0.079], [7.514, 7.857, 2.467], [0.112, 10.466, 9.863], [10.521, 7.735, 4.468], [3.853, 7.217, 1.128], [4.835, 8.357, 9.071], [8.75, 1.594, 1.76], [2.34, 5.748, 9.147], [8.872, 8.892, 6.999], [5.605, 4.678, 8.813], [3.283, 0.249, 10.421], [1.486, 2.43, 7.802], [9.535, 3.057, 6.277], [7.142, 3.35, 4.089], [7.434, 0.168, 4.868], [7.729, 10.205, 10.167]], "Zn": [[0.614, 10.139, 2.053], [7.023, 4.475, 0.942], [5.114, 6.151, 3.933], [8.762, 2.392, 9.347], [4.19, 6.404, 6.551], [4.512, 3.489, 6.049], [5.174, 9.284, 5.981], [10.043, 5.581, 8.37], [5.393, 10.129, 2.252]]}}, "structure_relaxed_by_dft": {"cubic_cell_side_angstrom": 10.776, "positions_angstrom": {"O": [[7.762, 2.055, 5.755], [4.241, 2.551, 4.227], [8.484, 3.784, 2.624], [5.45, 8.154, 1.909], [9.233, 3.77, 8.098], [2.709, 9.743, 5.942], [3.509, 5.065, 5.391], [1.751, 4.006, 3.553], [3.358, 7.533, 7.956], [5.079, 0.926, 9.682], [1.791, 1.057, 3.912], [7.375, 5.17, 9.548], [0.327, 5.262, 1.46], [10.545, 2.671, 1.44], [9.693, 7.652, 2.602], [4.204, 0.86, 1.362], [6.814, 8.555, 9.233], [3.114, 1.989, 6.676], [5.315, 3.777, 10.546], [0.818, 9.384, 3.893], [7.752, 2.656, 0.304], [9.343, 9.571, 8.86], [3.852, 9.108, 10.622], [10.172, 2.655, 4.379], [9.271, 10.448, 5.437], [8.171, 8.638, 0.611], [7.083, 9.646, 6.493], [1.456, 0.531, 0.556], [1.713, 7.223, 5.237], [5.433, 0.632, 5.763], [1.171, 4.082, 9.336], [6.797, 0.289, 0.979], [0.753, 4.007, 6.63], [4.766, 9.919, 7.834], [4.064, 5.637, 2.425], [4.781, 6.586, 10.087], [0.377, 9.009, 0.503], [9.313, 0.445, 0.147], [9.873, 6.606, 10.084], [7.008, 9.571, 3.462], [2.125, 6.722, 0.047], [5.708, 3.034, 7.583], [2.435, 7.969, 2.335], [8.507, 4.551, 5.407], [4.471, 7.726, 5.057], [7.322, 1.476, 3.284], [5.94, 4.573, 5.055], [4.109, 10.167, 3.772], [6.966, 6.592, 3.958], [3.699, 4.798, 8.119], [1.716, 9.945, 8.785], [0.021, 1.735, 9.291], [0.105, 1.43, 6.631], [0.004, 8.726, 6.432], [9.888, 0.337, 2.834], [5.75, 3.376, 2.266], [5.964, 6.221, 7.293], [8.56, 6.934, 7.697], [7.549, 0.868, 8.705], [7.473, 6.28, 1.178], [8.718, 7.738, 5.285], [2.831, 3.335, 0.967], [0.979, 6.618, 7.937], [10.622, 5.67, 4.356], [2.603, 1.883, 9.415]], "Sn": [[2.834, 8.651, 4.158], [1.728, 8.547, 7.314], [0.171, 7.109, 0.939], [1.584, 5.133, 5.212], [3.431, 0.873, 4.991], [5.758, 1.017, 7.781], [0.033, 0.666, 4.638], [5.698, 2.009, 0.592], [10.505, 4.118, 2.927], [7.501, 6.165, 5.918], [7.923, 6.995, 10.09], [3.625, 3.678, 2.694], [1.234, 2.664, 0.079], [7.513, 7.858, 2.465], [0.11, 10.469, 9.87], [10.524, 7.736, 4.467], [3.859, 7.211, 1.117], [4.843, 8.353, 9.061], [8.765, 1.603, 1.767], [2.315, 5.74, 9.135], [8.877, 8.899, 7.001], [5.601, 4.686, 8.819], [3.282, 0.245, 10.409], [1.482, 2.425, 7.804], [9.527, 3.045, 6.281], [7.14, 3.353, 4.085], [7.423, 0.168, 4.868], [7.731, 10.201, 10.176]], "Zn": [[0.644, 10.148, 2.054], [7.024, 4.476, 0.948], [5.11, 6.14, 3.937], [8.758, 2.398, 9.362], [4.184, 6.402, 6.556], [4.497, 3.485, 6.057], [5.184, 9.269, 5.984], [10.026, 5.578, 8.366], [5.39, 10.131, 2.244]]}}, "run_times": ["melt and quench on the learned potential PET-MAD-S 1.6, 2 runs (100 atoms): 2,431 to 2,983 s each on 16 vCPUs (Intel Xeon).", "r²SCAN response to a field in our DFT code, 4 runs (100 to 102 atoms): 27 to 34 s each on one H100."]}